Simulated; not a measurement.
{"material": "amorphous SiO₂/largely crystalline HfO₂ with an oxide layer of 50% Ba and 50% Pa", "family": "dipole layers between amorphous silica and largely crystalline hafnia", "design": {"dopant": "Ba", "codopant": "Pa", "share": 50}, "added_cations_1e14_per_cm2": {"Ba": 3.63, "Pa": 3.63}, "method": "Learned potentials made this structure. NEP89 quenched the two films, and PET-MAD relaxed them, and then, with every mass set to 25 u, melted the middle of the stack at 5000 K, held it at 3200 K for 4.5 ps, cooled it to 1400 K in 9 ps and then to 100 K, and relaxed it. r²SCAN at 500 eV (PAW, Γ point, dipole correction) then relaxed it for up to 12 steps, towards 0.12 eV/Å. Atoms tagged 0 stayed where the potentials put them, and those tagged 2 moved as one body. The undoped stacks' and crystalline oxides' values were calculated beforehand in the DFT code, with the same PAW files. A threshold shift is the vacuum step of a blank, which is the same stack with a layer of HfO₂, less this stack's.", "check_against_measurements": "This method missed its check: for six elements, differences between mean shifts were 0.32 V off, where 0.25 was allowed and predicting no change gives 0.44. That supports a large change's direction, and not its size. The other quantities are unchecked. No measured shift was compared for Ba. No measured shift was compared for Pa.", "limits": "There is no silicon channel, gate metal or fixed charge, and the layer was put at the interface by hand. The potentials have no explicit long-range electrostatics. PET-MAD's energies favour large dipoles more than r²SCAN's do, so it probably exaggerates differences between layers. The slab's free faces can set its gap. The melt's height is fixed by an assumed volume for each oxide, which the added thickness mostly repeats.", "note": "This is one small glass. Its step scatters from glass to glass by 0.6 to 1.2 V, depending on the layer, so only the mean of many is a prediction. A state's shares are as the DFT code divides it among the atoms, and another division would give other shares.", "zero_of_the_shifts": "The blank only adds HfO₂ to HfO₂, which should shift nothing, yet its vacuum step lies 0.26 ± 0.05 V from that of the stack with no layer, for an unknown cause. So the zero of these shifts is unsure by about that much, and those from the blank were mostly more negative than the measured ones.", "threshold_shift_of_all_cells_V": {"mean": -0.665, "standard_error": 0.073, "cells": 128, "mean_from_the_stack_with_no_layer": -0.401}, "r2SCAN": {"vacuum_step_hafnia_less_silica_eV": -0.443, "slab_gap_eV": 2.528, "highest_filled_state_shares": {"Si": 0.02, "O": 0.95, "Hf": 0.0, "Ba": 0.02, "Pa": 0.01}, "lowest_empty_state_shares": {"Si": 0.0, "O": 0.09, "Hf": 0.01, "Ba": 0.0, "Pa": 0.89}, "threshold_shift_V": -1.579, "largest_force_left_eV_per_angstrom": 0.113, "dopants": {"Ba": {"effective_coordination_number": 5.04, "oxygen_bond_angstrom": 2.711, "share_of_its_oxygens_on_Si": 0.83, "share_of_its_oxygens_on_Hf": 0.22}, "Pa": {"effective_coordination_number": 4.92, "oxygen_bond_angstrom": 2.159, "share_of_its_oxygens_on_Si": 0.61, "share_of_its_oxygens_on_Hf": 0.57}}, "Si_O_Si_bridges": 36, "oxygens_on_one_Si": 24, "O_O_bonds": 0}, "structure_from_the_learned_potentials": {"cell_angstrom": [10.5, 10.5, 30.0], "elements": "Si O Si O Si O Si Si O O O Si O Si O O O Si O O O O Si O Si O O O O Si O O O O O O Si Si Si Si Si O O O O O Si O O O O O O O O O Si O O O Si Si O O O Si O Si O O Si Si O O Hf Hf O O Hf O Hf O O O O Hf Hf O Hf O Hf O O Hf O O O O O Hf O Hf O O O O Hf O O O O Hf O O Hf O O Hf Hf O O Hf O Hf Hf O Hf O O O Hf O O O Hf O O O O O O Hf Hf O Ba O Pa O O Pa Pa O O O O O Ba Pa O O Ba O O O O Ba", "tags": "0101000011111101111111011001100100101110100001111000001000010100110100101212211221211221122211122111212111112212111122111222121212212212221212221111111111111111111111", "positions_angstrom": [[3.743, 9.258, 7.435], [7.22, 5.187, 10.816], [0.996, 9.025, 6.594], [1.161, 2.345, 10.662], [5.669, 6.847, 7.601], [3.729, 0.395, 7.649], [1.188, 6.043, 6.274], [9.689, 3.949, 6.043], [8.041, 7.736, 10.947], [7.679, 1.108, 17.029], [0.526, 9.693, 14.662], [8.743, 1.13, 9.472], [1.348, 7.689, 10.49], [10.317, 3.222, 10.953], [6.398, 7.084, 9.026], [0.151, 6.544, 12.744], [9.737, 6.634, 15.663], [2.647, 0.705, 16.558], [0.221, 4.549, 10.07], [8.64, 10.258, 10.307], [4.17, 9.68, 18.711], [0.995, 0.877, 12.742], [3.985, 4.706, 6.396], [10.257, 1.656, 15.078], [1.904, 1.088, 11.413], [5.349, 4.508, 5.47], [6.988, 3.467, 7.304], [2.299, 1.206, 15.016], [4.843, 7.904, 12.7], [10.188, 5.199, 8.709], [9.614, 4.097, 7.67], [10.156, 8.961, 11.997], [8.946, 6.193, 8.993], [3.477, 3.138, 6.634], [10.005, 3.629, 12.446], [4.702, 2.614, 8.716], [7.325, 3.965, 16.985], [0.82, 7.829, 12.05], [0.864, 0.745, 14.344], [4.295, 1.884, 7.331], [6.584, 4.197, 12.047], [2.595, 9.152, 6.286], [4.532, 5.652, 7.646], [8.241, 4.316, 5.338], [0.747, 9.041, 8.204], [9.043, 2.404, 10.39], [8.107, 10.161, 17.573], [7.508, 4.508, 13.401], [3.382, 1.591, 11.674], [8.18, 1.117, 6.299], [0.695, 7.567, 5.927], [9.844, 1.242, 8.309], [0.072, 10.287, 6.106], [0.232, 5.026, 5.457], [1.825, 10.283, 10.398], [2.716, 5.594, 5.871], [6.854, 4.629, 6.152], [5.634, 1.477, 6.519], [7.288, 1.22, 8.71], [6.698, 2.596, 11.839], [9.772, 1.103, 6.657], [8.616, 9.144, 11.532], [5.046, 8.304, 7.099], [3.22, 8.6, 8.828], [7.64, 9.714, 12.67], [7.644, 6.504, 9.967], [6.85, 6.189, 6.662], [1.748, 8.927, 9.506], [0.929, 5.877, 7.885], [10.278, 2.436, 5.859], [3.532, 7.445, 13.52], [7.044, 1.832, 7.214], [6.893, 9.8, 18.612], [3.028, 3.052, 22.65], [0.489, 1.042, 19.359], [1.779, 6.544, 24.236], [5.882, 4.799, 24.66], [4.102, 6.645, 18.729], [3.282, 10.075, 20.458], [0.632, 4.795, 24.662], [1.78, 3.047, 24.236], [4.613, 3.004, 18.944], [8.277, 3.046, 22.65], [2.106, 1.431, 20.344], [5.679, 0.078, 14.428], [9.691, 8.295, 23.132], [7.029, 3.047, 24.237], [5.944, 8.055, 16.609], [3.429, 3.036, 20.581], [0.635, 8.295, 24.656], [4.442, 8.299, 23.132], [5.556, 10.048, 22.846], [2.0, 4.066, 19.827], [5.122, 6.627, 20.464], [7.17, 1.35, 20.171], [0.634, 1.297, 24.659], [8.276, 6.55, 22.65], [9.671, 1.33, 20.93], [9.248, 4.745, 20.911], [7.81, 9.84, 20.508], [3.075, 4.8, 24.608], [0.05, 8.242, 19.11], [0.305, 6.543, 22.846], [4.346, 4.861, 21.063], [9.418, 8.413, 20.903], [0.268, 8.567, 17.197], [8.294, 6.525, 20.486], [6.826, 8.094, 20.726], [0.307, 3.047, 22.846], [3.026, 10.046, 22.648], [9.942, 2.668, 18.657], [9.692, 4.795, 23.133], [8.77, 3.76, 16.197], [7.412, 3.397, 18.531], [0.18, 3.046, 16.615], [9.3, 10.167, 18.77], [8.326, 1.3, 24.608], [1.778, 10.045, 24.233], [4.094, 8.228, 17.282], [2.133, 8.247, 12.95], [4.453, 1.169, 21.004], [9.692, 1.298, 23.132], [5.884, 1.297, 24.662], [7.028, 6.548, 24.235], [8.548, 2.944, 20.21], [3.076, 8.297, 24.607], [7.961, 7.181, 16.622], [3.076, 1.299, 24.601], [8.739, 7.218, 18.576], [8.323, 4.798, 24.605], [4.442, 4.798, 23.133], [1.662, 4.224, 17.139], [8.327, 8.298, 24.608], [8.276, 10.049, 22.651], [2.282, 5.477, 18.528], [5.555, 3.048, 22.848], [3.026, 6.548, 22.65], [5.884, 8.3, 24.659], [1.37, 9.632, 19.717], [0.303, 10.046, 22.846], [0.53, 4.215, 14.887], [4.444, 1.297, 23.13], [7.03, 10.047, 24.237], [5.555, 6.549, 22.845], [7.722, 1.751, 14.247], [3.827, 8.156, 14.993], [5.812, 1.576, 18.219], [6.979, 5.517, 16.951], [0.96, 6.585, 19.384], [9.503, 5.135, 13.995], [1.207, 7.931, 15.537], [8.288, 9.209, 16.303], [2.456, 6.899, 16.858], [7.428, 7.127, 14.52], [5.034, 4.56, 12.268], [4.176, 8.349, 21.073], [3.886, 3.797, 14.627], [6.221, 8.743, 14.334], [1.375, 1.328, 17.432], [6.717, 5.567, 20.028], [5.518, 0.664, 10.819], [4.099, 1.294, 16.87], [3.003, 5.978, 13.812], [6.137, 3.096, 16.297], [2.62, 9.595, 16.618], [3.499, 4.122, 10.324]]}, "structure_after_r2SCAN": {"cell_angstrom": [10.5, 10.5, 30.0], "elements": "Si O Si O Si O Si Si O O O Si O Si O O O Si O O O O Si O Si O O O O Si O O O O O O Si Si Si Si Si O O O O O Si O O O O O O O O O Si O O O Si Si O O O Si O Si O O Si Si O O Hf Hf O O Hf O Hf O O O O Hf Hf O Hf O Hf O O Hf O O O O O Hf O Hf O O O O Hf O O O O Hf O O Hf O O Hf Hf O O Hf O Hf Hf O Hf O O O Hf O O O Hf O O O O O O Hf Hf O Ba O Pa O O Pa Pa O O O O O Ba Pa O O Ba O O O O Ba", "tags": "0101000011111101111111011001100100101110100001111000001000010100110100101212211221211221122211122111212111112212111122111222121212212212221212221111111111111111111111", "positions_angstrom": [[3.743, 9.258, 7.435], [7.23, 5.175, 10.775], [0.996, 9.025, 6.594], [1.178, 2.372, 10.528], [5.669, 6.847, 7.601], [3.729, 0.395, 7.649], [1.188, 6.043, 6.274], [9.689, 3.949, 6.043], [8.065, 7.727, 10.921], [7.766, 1.222, 16.838], [0.573, 9.75, 14.5], [8.74, 1.134, 9.46], [1.362, 7.669, 10.437], [10.341, 3.219, 10.92], [6.398, 7.084, 9.026], [0.2, 6.61, 12.747], [9.899, 6.683, 15.54], [2.765, 0.761, 16.315], [0.21, 4.574, 10.073], [8.667, 10.222, 10.207], [4.284, 9.806, 18.415], [0.939, 0.947, 12.594], [3.985, 4.706, 6.396], [10.314, 1.711, 14.963], [1.908, 1.128, 11.307], [5.349, 4.508, 5.47], [6.988, 3.467, 7.304], [2.358, 1.278, 14.791], [4.864, 7.947, 12.41], [10.188, 5.199, 8.709], [9.614, 4.097, 7.67], [10.197, 8.99, 11.897], [8.946, 6.193, 8.993], [3.477, 3.138, 6.634], [10.064, 3.647, 12.415], [4.702, 2.614, 8.716], [7.426, 4.046, 16.79], [0.852, 7.858, 11.986], [0.894, 0.801, 14.195], [4.295, 1.884, 7.331], [6.601, 4.178, 11.998], [2.595, 9.152, 6.286], [4.532, 5.652, 7.646], [8.241, 4.316, 5.338], [0.747, 9.041, 8.204], [9.056, 2.386, 10.403], [8.2, 10.27, 17.352], [7.561, 4.465, 13.325], [3.373, 1.634, 11.609], [8.18, 1.117, 6.299], [0.695, 7.567, 5.927], [9.844, 1.242, 8.309], [0.072, 10.287, 6.106], [0.232, 5.026, 5.457], [1.836, 10.298, 10.341], [2.716, 5.594, 5.871], [6.854, 4.629, 6.152], [5.634, 1.477, 6.519], [7.288, 1.22, 8.71], [6.695, 2.588, 11.747], [9.772, 1.103, 6.657], [8.662, 9.147, 11.44], [5.046, 8.304, 7.099], [3.22, 8.6, 8.828], [7.705, 9.752, 12.568], [7.646, 6.498, 9.949], [6.85, 6.189, 6.662], [1.754, 8.929, 9.485], [0.929, 5.877, 7.885], [10.278, 2.436, 5.859], [3.586, 7.476, 13.277], [7.044, 1.832, 7.214], [6.973, 9.926, 18.382], [3.169, 3.164, 22.373], [0.616, 1.111, 19.127], [1.92, 6.655, 23.959], [6.023, 4.91, 24.383], [4.241, 6.751, 18.47], [3.414, 10.178, 20.186], [0.773, 4.906, 24.386], [1.92, 3.158, 23.959], [4.7, 3.157, 18.656], [8.418, 3.157, 22.373], [2.231, 1.538, 20.082], [5.716, 0.035, 14.193], [9.832, 8.406, 22.855], [7.17, 3.158, 23.96], [6.073, 8.123, 16.357], [3.534, 3.155, 20.313], [0.776, 8.406, 24.38], [4.582, 8.41, 22.855], [5.697, 10.159, 22.57], [2.102, 4.208, 19.621], [5.262, 6.73, 20.213], [7.293, 1.451, 19.957], [0.775, 1.408, 24.382], [8.417, 6.661, 22.373], [9.803, 1.42, 20.674], [9.377, 4.85, 20.638], [7.944, 9.951, 20.268], [3.216, 4.911, 24.331], [0.193, 8.325, 18.869], [0.446, 6.654, 22.57], [4.496, 4.959, 20.787], [9.563, 8.516, 20.644], [0.4, 8.677, 16.958], [8.419, 6.625, 20.237], [6.962, 8.204, 20.478], [0.448, 3.158, 22.569], [3.167, 10.157, 22.372], [10.091, 2.768, 18.424], [9.833, 4.906, 22.856], [8.876, 3.854, 15.995], [7.511, 3.463, 18.326], [0.316, 3.106, 16.442], [9.407, 10.245, 18.529], [8.467, 1.411, 24.331], [1.919, 10.156, 23.956], [4.223, 8.301, 17.023], [2.177, 8.348, 12.834], [4.601, 1.277, 20.676], [9.833, 1.408, 22.855], [6.025, 1.408, 24.385], [7.169, 6.659, 23.958], [8.679, 3.041, 19.976], [3.217, 8.408, 24.33], [8.101, 7.281, 16.423], [3.217, 1.41, 24.324], [8.885, 7.322, 18.343], [8.464, 4.909, 24.328], [4.582, 4.909, 22.856], [1.914, 4.209, 16.902], [8.468, 8.409, 24.331], [8.417, 10.16, 22.374], [2.455, 5.545, 18.265], [5.696, 3.158, 22.571], [3.168, 6.658, 22.373], [6.026, 8.411, 24.382], [1.512, 9.719, 19.463], [0.444, 10.157, 22.569], [0.613, 4.29, 14.748], [4.585, 1.408, 22.854], [7.171, 10.158, 23.96], [5.696, 6.66, 22.568], [7.756, 1.733, 14.12], [3.998, 8.092, 14.76], [5.892, 1.674, 18.047], [7.12, 5.607, 16.748], [1.11, 6.667, 19.071], [9.521, 5.157, 13.924], [1.286, 7.976, 15.326], [8.369, 9.312, 16.085], [2.578, 6.976, 16.62], [7.624, 7.167, 14.329], [5.069, 4.561, 12.254], [4.315, 8.466, 20.787], [3.875, 3.902, 14.611], [6.273, 8.699, 14.075], [1.493, 1.36, 17.204], [6.85, 5.685, 19.738], [5.491, 0.632, 10.836], [4.188, 1.402, 16.646], [3.01, 6.02, 13.507], [6.226, 3.17, 16.142], [2.754, 9.644, 16.29], [3.512, 4.148, 10.348]]}, "run_times": ["melt and quench of 2 cells with the learned potential PET-MAD, 64 runs (166 atoms): 2,533 to 7,048 s each on 4 vCPUs (AMD EPYC, Intel Xeon).", "r²SCAN relaxation, 128 runs (166 atoms): 292 to 1,799 s each on 16 vCPUs (AMD EPYC, Intel Xeon).", "HSE06 single point, 4 runs (166 atoms): 450 to 884 s each on 16 vCPUs (AMD EPYC, Intel Xeon)."]}